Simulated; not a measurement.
{"formula": "La2AgP2O", "space_group": "C2/m", "property": "lattice thermal conductivity", "of": {"temperature_K": 300}, "method": {"name": "the phonons' Boltzmann equation with three-phonon, four-phonon and isotope scattering, and wave-like tunnelling between branches, on forces from r²SCAN", "program": "The DFT code, phono3py 4.13 and FourPhonon 1.3, with our own scripts for the force constants", "known_error": "In our test of r²SCAN near 300 K on 44 crystals that are bonded in three dimensions, it lay typically 13% above single crystals' measured values and 50% above polycrystals', and one in ten was off by a factor of 2."}, "notes": ["The crystal is taken as perfectly ordered, and any mixing of its elements on one kind of site, as in a solid solution, would usually lower the conductivity, and greatly if their masses differ widely.", "The conductivity is a mean over directions, for the perfect lattice as it is at 0 K, whether or not that survives to this temperature.", "The force constants were fitted to the forces in 118 randomly displaced supercells, with Born charges found by perturbation theory with r²SCAN.", "The strongest bonds set the cubic forces' share, which says little of a loosely held atom.", "The carriers' medians are weighted by the heat that each mode carries, and that of the free path needn't be the product of the other two. These medians follow whichever modes still carry the heat, so more scattering can raise them.", "The carriers' speed along a direction is only its part that way, and the figures that name no direction are of the mean.", "Branches are counted from the lowest at each wavevector.", "The phonons' mesh has 630 wavevectors, and a listed mode's share of the heat is that of all its equivalent wavevectors together. The modes nearest Γ also stand for the longer waves that the mesh misses, so their shares, and those of the lowest frequencies, depend on the mesh.", "Tunnelling between branches is in the conductivity, and is left out of the shares of the heat and of the medians.", "An element's sites are numbered in the order in which the structure lists them.", "Wavevectors q are in the reciprocal axes of the conventional cell.", "The remaining notes are on the crystal's structure and ground state.", "r²SCAN puts Cu's and Ag's filled d levels too high, so such a compound's gap is typically 0.6 to 1.1 eV too narrow, and can close."], "structure": {"cell": {"a": 15.312, "b": 4.34, "c": 10.157, "beta": 131.01}, "sites": [["La", "4i", 0.1339, 0, 0.3119], ["La", "4i", 0.1726, 0, 0.7307], ["Ag", "4i", 0.4109, 0, 0.1223], ["P", "4i", 0.1517, 0, 0.0312], ["P", "4i", 0.454, 0, 0.55], ["O", "4i", 0.278, 0, 0.6286]], "relaxed_in": "r²SCAN", "starting_structure": "a calculated one, made by putting other elements into a structure from the Materials Project or the Crystallography Open Database and relaxing it with the learned potential PET-OMat"}, "values": {"conductivity_W_per_m_K": 2.8, "conductivity_by_axis_W_per_m_K": {"a": 1.8, "b": 4.4, "c": 2.3}, "principal_conductivities_W_per_m_K": [1.6, 2.4, 4.4], "isotopically_pure_conductivity_W_per_m_K": 2.8, "conductivity_in_100_nm_grains_W_per_m_K": 2.0, "conductivity_by_axis_within_one_100_nm_grain_W_per_m_K": {"a": 1.2, "b": 3.2, "c": 1.5}, "frequency_below_which_heat_is_carried_in_100_nm_grains_cm-1": {"50%": 59, "90%": 167}, "percent_of_heat_by_the_lowest_three_branches_in_100_nm_grains": 54, "lattice_thermal_diffusivity_mm2_per_s": 1.6, "isochoric_heat_capacity_MJ_per_m3_K": 1.79, "heat_carriers": {"median_free_path_nm": 32, "median_speed_km_per_s": 2.3, "median_lifetime_ps": 11, "percent_of_heat_capacity_that_carries_half_the_heat": 0.76}, "heat_carriers_along_the_best_direction": {"median_speed_km_per_s": 1.8, "median_lifetime_ps": 9.5, "percent_of_heat_capacity_that_carries_half_the_heat": 0.85}, "heat_carriers_along_the_worst_direction": {"median_speed_km_per_s": 1.5, "median_lifetime_ps": 13, "percent_of_heat_capacity_that_carries_half_the_heat": 0.33}, "frequency_below_which_heat_is_carried_cm-1": {"50%": 42, "90%": 134}, "percent_of_heat_by_frequency_cm-1": {"0 to 20": 11, "20 to 40": 32, "40 to 60": 20, "60 to 80": 12, "80 to 100": 7, "100 to 120": 5, "120 to 140": 3, "140 to 160": 2, "160 to 180": 2, "180 to 200": 2, "over 200": 4}, "percent_of_heat_by_branch": {"1": 18, "2": 27, "3": 21, "4": 6, "5": 4, "6": 3, "7 to 36": 21}, "modes_that_carry_the_most_heat": [{"branch": 3, "at": "q = (0, 0, 1/7)", "equivalent_wavevectors": 2, "frequency_cm-1": 32, "speed_km_per_s": 5.0, "lifetime_ps": 40, "percent_of_heat": 3.7}, {"branch": 2, "at": "q = (0, 1/15, 0)", "equivalent_wavevectors": 2, "frequency_cm-1": 15, "speed_km_per_s": 2.9, "lifetime_ps": 150, "percent_of_heat": 3.4}, {"branch": 3, "at": "q = (0, 1/15, 0)", "equivalent_wavevectors": 2, "frequency_cm-1": 28, "speed_km_per_s": 5.3, "lifetime_ps": 39, "percent_of_heat": 3.0}, {"branch": 2, "at": "q = (0, 1/15, 1/7)", "equivalent_wavevectors": 4, "frequency_cm-1": 24, "speed_km_per_s": 2.8, "lifetime_ps": 55, "percent_of_heat": 2.7}, {"branch": 3, "at": "q = (1/3, 1/15, −1/7)", "equivalent_wavevectors": 4, "frequency_cm-1": 40, "speed_km_per_s": 4.4, "lifetime_ps": 19, "percent_of_heat": 2.5}, {"branch": 3, "at": "q = (1/3, 0, −1/7)", "equivalent_wavevectors": 2, "frequency_cm-1": 31, "speed_km_per_s": 4.0, "lifetime_ps": 35, "percent_of_heat": 2.5}, {"branch": 3, "at": "q = (0, 1/15, 1/7)", "equivalent_wavevectors": 4, "frequency_cm-1": 40, "speed_km_per_s": 4.7, "lifetime_ps": 18, "percent_of_heat": 2.4}, {"branch": 2, "at": "q = (0, 0, 1/7)", "equivalent_wavevectors": 2, "frequency_cm-1": 16, "speed_km_per_s": 2.7, "lifetime_ps": 63, "percent_of_heat": 1.7}], "heat_capacity_weighted_anharmonic_linewidth_percent_of_frequency": 2.2, "cubic_forces_at_classical_thermal_displacements_percent_of_harmonic": 17, "four_phonon_percent_of_heat_carrying_phonons_scattering": 9, "tunnelling_percent_of_conductivity": 6}, "ground_state": {"method": "r²SCAN", "program": "dft", "energy_above_hull_meV_per_atom": 6, "magnetic_order": "none"}, "notes_on_the_results": {"notes": ["The direction of the lowest principal value lies 18° from the normal to b and c.", "The conductivity would be 11% higher without four-phonon scattering, and 2% lower in the relaxation-time approximation.", "Our own correction for the longest sound waves, which phono3py's mesh samples poorly, gives 13% of the conductivity.", "The grains' walls are taken to scatter every phonon. The conductivity in grains includes 0.16 W/(m K) of tunnelling, which was calculated again with the walls' scattering added to the modes' widths. The values by axis within one grain include tunnelling.", "Tunnelling isn't calculated again for the mean values without four-phonon scattering and with one isotope of each element, but is held at 0.16 W/(m K).", "By the fitted force constants, the lowest optical mode at Γ is 56 cm⁻¹, with 45% of its kinetic energy on La (33% on La1 and 12% on La2), 33% on Ag and 20% on P (17% on P1); and the lowest mode of the waves that double the cell, at q = (0, 0, 1/2), is 25 cm⁻¹, moving the atoms mostly along a, with 49% of its kinetic energy on La (28% on La1 and 21% on La2) and 38% on Ag. Under 40 cm⁻¹ the fit can be off by tens of cm⁻¹, and can hide a weak instability. A mode can be low because its atoms are heavy, so these shares needn't show which atom is held most loosely.", "A separate calculation of its harmonic spectrum, by frozen waves, found no imaginary mode at its own wavevectors."]}, "run_times": {"this_property": ["Drawing of randomly displaced supercells: 2 s on 4 vCPUs (AMD EPYC).", "r²SCAN single point, 122 runs: from 16 s (36 atoms, 18 k-points) to 2.9 min (60 atoms, 48 k-points) on 16 vCPUs (AMD EPYC), summing to 80 min.", "r²SCAN DFPT permittivity and Born charges with their ground state (12 atoms, 160 k-points, further k-points of its own for the field's response): 98 s on 16 vCPUs (AMD EPYC).", "phono3py and FourPhonon, phonon Boltzmann transport with three-phonon scattering and randomly sampled four-phonon processes, after a fit of force constants to given forces (12 atoms, 630 three-phonon q-points): 3.7 min on 16 vCPUs (AMD EPYC).", "Together these used 23 vCPU-hours."]}}